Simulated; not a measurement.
{"formula": "CrPt9Zn2", "space_group": "P4/mmm", "property": "magnetic moments under pressure", "method": {"name": "r²SCAN, from cells of slightly less and more volume with the shape and atoms relaxed, at 0 K", "program": "dft", "known_error": "In our tests of r²SCAN on three strongly magnetic metals, the net moment's fall with pressure was within 12% of the measured one in two of them, but three times too small in YFe₂, and in 29 crystals whose d ln m/d ln V was 1 or more, another meta-GGA found no magnetic order in half, and typically differed by a factor of two in the rest."}, "notes": ["The values leave out spin–orbit coupling.", "The remaining notes are on the crystal's structure and ground state.", "r²SCAN can give a metal moments that are too large, or that the real one lacks, and can choose the wrong order."], "values": {"log_moment_slope_with_log_volume": 1.04, "hydrostatic_bulk_modulus_GPa": 235}, "structure": {"cell": {"a": 3.909, "c": 11.597}, "sites": [["Cr", "1a", 0, 0, 0], ["Pt", "1c", 0.5, 0.5, 0], ["Pt", "2e", 0, 0.5, 0.5], ["Pt", "2h", 0.5, 0.5, 0.3327], ["Pt", "4i", 0, 0.5, 0.1649], ["Zn", "2g", 0, 0, 0.3356]], "relaxed_in": "r²SCAN", "starting_structure": "a calculated one from the Alexandria database"}, "ground_state": {"method": "r²SCAN", "program": "dft", "energy_above_hull_meV_per_atom": 0, "magnetic_order": "antiferromagnetic"}, "notes_on_the_results": {"notes": ["With 2% less and more volume (steps of 0.02 in ln V), and the shape and atoms relaxed, in the same magnetic order, the pressure changes by +4.94 and −4.45 GPa, which is a bulk modulus of 235 GPa. Each 1% of volume changes a by 0.34% and c by 0.33%.", "The integral of the spin density's size, which is 0.30 μB per atom, changes by −2.13% when squeezed and by +2.03% when stretched, so d ln m/d ln V is 1.04."]}, "run_times": {"this_property": ["r²SCAN relaxation in a fixed cell, 6 runs (24 atoms, 270 k-points, spin-polarised): from 56 s to 3.0 min (both of those: 3 steps) on 16 vCPUs, summing to 12 min."]}}